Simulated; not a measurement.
{"formula": "Sc2Mn4Zn3C3", "space_group": "C2/c", "property": "altermagnetism and spin splitting", "method": {"name": "r²SCAN", "program": "dft", "known_error": "Its classing of a given order agreed with a second analysis for all 137 antiferromagnets in our tests, so it is as sure as the calculated order and structure."}, "notes": ["The remaining notes are on the crystal's structure and ground state.", "r²SCAN can give a metal moments that are too large, or that the real one lacks, and can choose the wrong order."], "structure": {"cell": {"a": 8.944, "b": 5.166, "c": 13.119, "beta": 103.59}, "sites": [["Sc", "8f", 0.0418, 0.0814, 0.8861], ["Mn", "8f", 0.1086, 0.4065, 0.075], ["Mn", "8f", 0.2298, 0.4209, 0.425], ["Zn", "4e", 0, 0.43, 0.25], ["Zn", "8f", 0.2437, 0.1581, 0.2511], ["C", "4c", 0.25, 0.25, 0], ["C", "8f", 0.0881, 0.2643, 0.4998]], "relaxed_in": "r²SCAN", "starting_structure": "a calculated one from the Open Quantum Materials Database"}, "values": {"is_altermagnet": false, "largest_spin_moment_within_a_sphere_μB": 2.04, "best_other_order_less_best_altermagnet_meV_per_magnetic_atom": -37}, "ground_state": {"method": "r²SCAN", "program": "dft", "energy_above_hull_meV_per_atom": 0, "magnetic_order": "antiferromagnetic"}, "notes_on_the_results": {"notes": ["In the calculated order, spins are opposed in all of the Mn1–Mn1 pairs at 2.60 Å and in all of the Mn2–Mn2 pairs at 2.61 Å. An element's sites are numbered as they come in the structure. The real crystal's pattern can be another.", "It isn't an altermagnet, since an inversion takes one spin's atoms to the other's, which makes the two spins' bands the same at every k-point. Of the orders that were searched, the best altermagnet lies 37 meV per Mn higher. That compares the best order of each sort on the structure and k-points of the search's rougher runs, and so leaves out what each gains by relaxing."]}}